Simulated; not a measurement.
{"formula": "Zr3SiO8", "space_group": "I-42m", "property": "point defect", "of": {"defect": "interstitial Si"}, "method": {"name": "r²SCAN supercell at one k-point, searched from several starting structures in PBEsol, corrected for its size, and set against HSE06's band edges", "program": "VASP 6.6.1, with our DFT code for the band edges and the permittivity, and pydefect 0.10.1 for the correction", "known_error": "This sort of defect wasn't checked systematically, but donors' levels deeper than 0.1 eV were 0.4 eV from measured ones on average, and anion vacancies' 0.6 eV; formation energies were 0.5 eV off for Schottky and Frenkel pairs, nearly all in halides, and a like calculation of neutral oxygen vacancies was 0.8 eV off."}, "notes": ["Charges from +4 to 0 were calculated, in a supercell of 96 atoms whose images lie 9.9 Å apart. There, at one mean-value k-point, away from Γ, VASP relaxed 19 defect structures with PBEsol, and then, with r²SCAN, the best at each charge that the defect held. A relaxation stops, often at its first step in the second functional, once it is predicted to gain under 4 meV more in the first or 8 meV in the second, and that gain is counted. One that runs out of steps may have up to 50 meV left. The size correction (after Kumagai and Oba) uses a static permittivity of 16 to 24 by axis.", "The remaining notes are on the crystal's structure and ground state.", "The gap in r²SCAN is typically 20 to 30% too narrow, by our tests."], "caution": "Some of these results are doubtful; see the notes after them.", "values": {"host_band_gap_eV": 5.66, "stable_charges": [4, 2, 0], "further_charges_may_be_stable": true, "transition_levels": [{"charges": "+4/+2", "above_valence_band_eV": 4.32, "below_conduction_band_eV": 1.34}, {"charges": "+2/0", "above_valence_band_eV": 4.54, "below_conduction_band_eV": 1.12}], "formation_energy_with_fermi_level_at_valence_band_top_eV": {"+4": -11.05, "+3": -6.17, "+2": -2.42, "+1": 2.44, "0": 6.66}, "formation_energy_with_fermi_level_in_mid_gap_eV": 0.26, "growth_for_these_energies": {"favours_the_defect": "most", "chemical_potentials_from_elements_at_0_K_eV": {"Si": -0.02}, "in_equilibrium_with": ["the phases into which the crystal would decompose, in its place", "solid ZrSiO₄ from the Materials Project", "solid ZrSi from the Materials Project"]}, "opposite_growth": {"chemical_potentials_from_elements_at_0_K_eV": {"Si": -7.11}, "in_equilibrium_with": ["the phases into which the crystal would decompose, in its place", "O₂ gas at 1000 K and 1 bar", "solid ZrO₂ from the Materials Project"], "adds_to_formation_energy_eV": 7.08}, "capture_of_a_carrier": {"charge_before": 0, "captures": "hole", "zero_phonon_line_eV": 4.21, "relaxation_energy_eV": 1.74, "mean_phonon_energy_meV": null, "huang_rhys_factor": null, "classical_barrier_to_nonradiative_capture_eV": null, "emission_peak_if_radiative_eV": 2.47, "emission_width_at_300_K_eV": 0.81}}, "structure": {"cell": {"a": 4.966, "c": 10.455}, "sites": [["Zr", "2a", 0, 0, 0], ["Zr", "4d", 0, 0.5, 0.25], ["Si", "2b", 0, 0, 0.5], ["O", "8i", 0.1893, 0.1893, 0.1613], ["O", "8i", 0.201, 0.201, 0.4161]], "relaxed_in": "r²SCAN", "starting_structure": "a calculated one from the Open Quantum Materials Database"}, "ground_state": {"method": "r²SCAN", "program": "our DFT code", "energy_above_hull_meV_per_atom": 47, "magnetic_order": "none"}, "notes_on_the_results": {"notes": ["Aligned by the mean electrostatic potential, HSE06's valence-band top lies 0.76 eV below r²SCAN's, and its conduction-band bottom 0.37 eV above r²SCAN's, whose gap is 4.53 eV with the supercell's settings. Unless it is said below, a deep level stays put while those edges move, so its depth changes by that edge's shift.", "The level (+4/+2) takes more than one electron at once (negative U), and there the charge +3 lies 0.56 eV higher. The level (+2/0) takes more than one electron at once (negative U), and there the charge +1 lies 0.32 eV higher.", "At a charge of +2, it has 5 O at 1.74 to 1.83 Å. At a charge of +4, it has 6 O at 1.74 to 1.84 Å. At a charge of 0, it has 2 O at 1.67 to 1.84 Å, and one O atom has moved 1.4 Å away from it.", "These energies put the crystal 47 meV per atom above its competing phases of other formulas, so it is taken as level with them, which narrows the chemical potentials' range or fixes them. From its element at 0 K, whatever else that would form, it costs 0.02 eV less.", "At a charge of 0 the defect can capture a hole from the valence-band top, which frees 4.21 eV. The atoms then rearrange, by 36.2 amu^½ Å in mass-weighted distance, and give 1.74 eV to phonons, so the emission peaks at 2.47 eV. Of that relaxation, 0.29 eV is the correction for the cell's size, mostly for the ions' polarisation beyond it. The motion and its forces are only those within the cell. An atom moves by 1.5 Å or more, so that distance is too long if a like site lies nearer. By the forces that set off that motion, the phonons' mean energy is 51 meV, and so the Huang–Rhys factor is 34. That makes the band 0.70 eV wide at half its height in the cold, and 0.81 eV at 300 K. The two states' parabolas cross 0.88 eV up, which is the classical barrier to capture without light. Any error in HSE06's gap passes into these energies. This capture is at the level (+1/0), 4.21 eV above the valence-band top and 1.44 eV below the conduction-band bottom. That isn't among the levels above, since the state at a charge of +1 misses being stable by 0.32 eV where it comes nearest. In that state, with one unpaired electron and 70% of the atoms' spin on one Zr, it has 5 O at 1.72 to 1.84 Å. One pair of parabolas doesn't describe so long a move, so the phonons' energy, the Huang–Rhys factor and the barrier can't be trusted. The hole is taken from its band's edge, though by this method it first traps itself in this crystal, by 0.48 eV, which would lower the zero-phonon line by as much. In our tests in GaN, this method's emission peaks were 0.15 to 0.9 eV too low.", "No run was made at a negative charge, since the search stops where PBEsol shows no level of the defect's own for more electrons, so such a state isn't ruled out. Not every starting structure settled in the search for a distortion that traps an electron at a charge of +4, so a lower state at a charge of +3 may have been missed.", "These further numbers aren't settled. At a charge of +3 the search for a trapped electron found one that is bound by 1.45 eV, but without the electron that structure relaxes in PBEsol to 0.11 eV below the counted one at +4. The distortion that traps the electron costs 0.83 eV, so that its light would peak at 3.37 eV.", "O₂ is taken as no richer than at 1000 K and 1 bar, and all else is at 0 K. With the Fermi level less than 2.76 eV above the valence-band top its energy is below zero, so it would form until it had pushed the Fermi level back.", "The size correction reaches 1.9 eV, so the energy at a charge of +4 is less sure. Each charge's spin was chosen in PBEsol, at a k-point that splits degenerate levels, so a higher one may be the true one. Only its likeliest places were calculated, so a lower one may have been missed. Only the nearest neighbours are listed, so longer bonds may be left out. HSE06 often makes so wide a gap too narrow, by a few tenths of an eV or, in the widest, by over 2 eV, so levels may lie further from one edge or both than is given, and one just inside the true gap may be missed. The edges' error also passes into the formation energies of charged states, and of those with a shallow or localised carrier."]}, "run_times": {"this_property": ["Our DFT code, r²SCAN single point (12 atoms, 75 k-points): 5 s on 4 vCPUs (Intel Xeon 6975P-C).", "Our DFT code, HSE06 single point with band energies (12 atoms, 75 k-points, bands at 4 k-points): 84 s on 16 vCPUs (AMD EPYC).", "Our DFT code, r²SCAN single point with band energies (12 atoms, 147 k-points, bands at 4 k-points): 6 s on 4 vCPUs (Intel Xeon 6975P-C).", "Our DFT code, r²SCAN DFPT Γ-point phonons, permittivity and Born charges with their ground state (12 atoms, 75 k-points, further k-points of its own for the field's response): 13 s on 16 vCPUs (AMD EPYC).", "pydefect, finite-size charge corrections, 27 runs: 2 to 7 s each on 4 vCPUs, summing to 84 s.", "Its runs, timed or not, include those on the perfect crystal, and any on an element, but not those behind its hull of competing phases."]}}